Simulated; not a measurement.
{"title": "The residual resistivity of WSi2 (C11b) with vacancies on sites of W, 5.8 for each 100 of all its sites, which is 17% of its W sites", "composition, at.%": {"W": 29.2, "Si": 70.8}, "the perfect crystal": "WSi2 (C11b), I4/mmm (139)", "series": ["The residual resistivity of WSi2 (C11b) with vacancies on sites of W", "The residual resistivity of WSi2 (C11b) with defects, about 6 for each 100 of all the crystal's sites", "The residual resistivity of silicides with vacancies on sites of the other element, about 6 for each 100 of all the crystal's sites"], "method": "The Kubo–Greenwood formula, summed by our own script on the levels and velocities of plane-wave PAW DFT in VASP 6.6.1, in r²SCAN, PBEsol and LDA, all on structures that PBEsol relaxed at 400 eV on 2×2×2 k-points. Each method has one self-consistent run on each cell, on 8 other inequivalent k-points, at 400 eV, with a Gaussian smearing of 0.1 eV and the PBE PAW datasets Si and W. The runs have no spin, and no moments were tried. A periodic cell conducts perfectly by itself, so each one's conductivity, as a mean over directions, was summed with an added scattering rate η of 0.1 to 0.5 eV (a Lorentzian's half width), and fitted to 1/(ρ + aη) + cη. The result is the cells' mean ρ, and the extrapolation is our own. The atoms are at rest, so it leaves out phonons, as well as grain boundaries, surfaces, spin–orbit coupling and localisation beyond the cell.", "structures found by": "Three supercells of different shapes each had 63 W and 126 Si sites. In each, 11 random W atoms were taken out. Each cell was shaken and relaxed on the learned potential PET-MAD, and PBEsol then relaxed its atoms and its cell. The disorder is frozen in, and wasn't annealed. We didn't calculate whether the crystal would hold so much, or would hold it in this form, so a real film may instead have other defects, clusters or a second phase.", "our tests": "We compared about 680 of our results with about 3 defects for each 100 sites, in PBEsol, with the dilute limit by another method and program, which they needn't match exactly. In hosts with ample carriers, about 530 defects with no spin gave a median of 0.99 times that limit, with four fifths between 0.78 and 1.22 times, and all between 0.3 and 2.5. Another 70 weak scatterers, whose limit is under 5 µΩ·cm, gave 0.8 to 2.3 times, and 34 that were run with spin 0.2 to 1.9. In semimetals and other hosts with few carriers, 46 gave 0.1 to 3.3 times. That leaves out the cases that we call unresolved and ten whose guests lay in another place, and no larger amount was compared. The functionals share these errors, so their spread is no bound on them.", "lab check": "This method narrowly passed its lab check on crystals. r²SCAN (or PBEsol, for three with moments) was off by a factor of 1.32 on average, where our limit for passing is 1.35, against the measured residual resistivities of 21 crystals with 2 to 26% of vacancies or solutes. It gave 0.6 to 1.3 times the measured value, but 3.5 times for one nitride whose perfect crystal is unstable. It put in the right order all ten pairs that differ only in amount, and whose measured values differ by over 20%. None had interstitials or exchanged atoms, and none was of NiAl, TiN, Ru, Mo, Rh or Ir.", "doubts": ["Some of these results are doubtful; see the notes after them."], "results": {"r²SCAN": {"the residual resistivity, in µΩ·cm": 689, "the same from each cell alone, µΩ·cm": [643, 881, 544], "the same from η of 0.2 to 0.6 eV, µΩ·cm": 696, "the same for the perfect crystal, which should give zero, µΩ·cm": 1.3, "states at the Fermi level, per eV and atom": 0.12, "the perfect crystal's states there": 0.069}, "PBEsol": {"the residual resistivity, in µΩ·cm": 666, "the same from each cell alone, µΩ·cm": [648, 836, 514], "the same from η of 0.2 to 0.6 eV, µΩ·cm": 651, "the same for the perfect crystal, which should give zero, µΩ·cm": 1.2, "states at the Fermi level, per eV and atom": 0.14, "the perfect crystal's states there": 0.073}, "LDA": {"the residual resistivity, in µΩ·cm": 661, "the same from each cell alone, µΩ·cm": [641, 828, 512], "the same from η of 0.2 to 0.6 eV, µΩ·cm": 645, "the same for the perfect crystal, which should give zero, µΩ·cm": 1.2, "states at the Fermi level, per eV and atom": 0.14, "the perfect crystal's states there": 0.074}}, "the methods' range, as % of their mean": 4, "the resistivity over the number of defects for each 100 of all the sites, µΩ·cm": {"r²SCAN": 120, "PBEsol": 110, "LDA": 110}, "each element's rough share of the states at the Fermi level within the atoms' spheres, in r²SCAN, %": {"W": 68, "Si": 32}, "the relaxed cells, in PBEsol": {"density, g/cm³": 8.75, "the perfect crystal's density, g/cm³": 9.95, "swelling over the perfect crystal with as many sites, % by volume (unsure by 0.5 points or more)": -1.5, "the largest principal strain of any cell against the perfect crystal, at equal volumes, % (unsure by up to 2 points)": 1.0, "rms move of the atoms from their sites, Å": 0.09, "shortest and typical distance from an atom of the first element to the nearest of the second, Å": {"W–W": [3.12, 3.15], "W–Si": [2.51, 2.57], "Si–Si": [2.34, 2.55]}}, "the first cell": {"vectors, Å": [[-11.064, 4.792, 3.926], [6.306, 9.547, 7.852], [1.57, 7.947, -11.761]], "atoms, Å": [["Si", 1.65, 7.86, -9.08], ["Si", 1.43, 8.04, -6.59], ["Si", -1.45, 11.2, -9.08], ["Si", -1.67, 11.09, -6.51], ["Si", -1.49, 4.89, -1.21], ["Si", -1.46, 4.82, 1.29], ["Si", -0.1, 6.29, -5.19], ["Si", -0.15, 6.24, -2.71], ["Si", 1.2, 10.79, -9.02], ["Si", 1.74, 11.41, -6.63], ["Si", 1.55, 4.79, -1.27], ["Si", 1.47, 4.8, 1.28], ["Si", -6.37, 12.71, -5.18], ["Si", -6.43, 12.66, -2.65], ["Si", -6.19, 6.52, 2.76], ["Si", -6.32, 6.43, 5.22], ["Si", -4.83, 7.9, -1.22], ["Si", -4.85, 7.87, 1.22], ["Si", -3.33, 9.41, -5.18], ["Si", -3.26, 9.46, -2.61], ["Si", -3.19, 12.74, -5.22], ["Si", -3.17, 12.75, -2.59], ["Si", -3.22, 6.43, 2.67], ["Si", -3.11, 6.33, 5.19], ["Si", -1.55, 7.94, -1.28], ["Si", -1.53, 7.93, 1.31], ["Si", 0.0, 9.58, -5.26], ["Si", -0.02, 9.54, -2.62], ["Si", -0.06, 12.69, -5.24], ["Si", -0.04, 12.71, -2.65], ["Si", -0.04, 6.3, 2.7], ["Si", 1.53, 14.19, -6.61], ["Si", 1.46, 7.85, -1.27], ["Si", 1.5, 7.9, 1.29], ["Si", 3.13, 9.53, -5.22], ["Si", 3.1, 9.53, -2.59], ["Si", 3.17, 12.72, -5.18], ["Si", 3.13, 12.73, -2.6], ["Si", 3.11, 6.3, 2.65], ["Si", 3.11, 6.32, 5.18], ["Si", -7.96, 11.19, -1.29], ["Si", -7.93, 11.15, 1.32], ["Si", -8.03, 8.09, 6.59], ["Si", -6.38, 15.96, -2.63], ["Si", -6.3, 9.54, 2.65], ["Si", -6.27, 9.5, 5.2], ["Si", -4.72, 11.16, -1.28], ["Si", -4.72, 11.16, 1.32], ["Si", -3.18, 15.89, -5.21], ["Si", -3.17, 15.89, -2.6], ["Si", -3.22, 9.49, 2.64], ["Si", -3.25, 9.5, 5.18], ["Si", -1.58, 11.15, -1.27], ["Si", -1.56, 11.18, 1.28], ["Si", -1.58, 7.98, 6.54], ["Si", -0.01, 15.92, -2.64], ["Si", -0.01, 9.57, 2.63], ["Si", 0.0, 9.57, 5.25], ["Si", 1.48, 11.19, -1.27], ["Si", 1.51, 11.21, 1.29], ["Si", 3.12, 15.89, -5.23], ["Si", 3.13, 15.91, -2.6], ["Si", 3.1, 9.54, 2.6], ["Si", 3.14, 9.55, 5.23], ["Si", 4.71, 11.12, -1.29], ["Si", 4.71, 11.12, 1.29], ["Si", 6.29, 15.88, -5.23], ["Si", 6.3, 15.89, -2.61], ["Si", -6.36, 12.74, 2.64], ["Si", -6.38, 12.73, 5.25], ["Si", -4.77, 14.32, -1.31], ["Si", -4.73, 14.32, 1.32], ["Si", -4.73, 17.51, -1.29], ["Si", -4.71, 17.53, 1.32], ["Si", -4.75, 11.18, 6.55], ["Si", -4.72, 11.16, 9.16], ["Si", -3.12, 12.77, 2.63], ["Si", -3.13, 12.77, 5.24], ["Si", -1.46, 14.31, -1.26], ["Si", -1.36, 14.4, 1.27], ["Si", -1.52, 17.44, -1.25], ["Si", -1.56, 17.48, 1.29], ["Si", -1.62, 11.15, 6.54], ["Si", -1.59, 11.17, 9.15], ["Si", -0.02, 12.72, 2.67], ["Si", -0.01, 12.72, 5.24], ["Si", 1.42, 14.31, -1.26], ["Si", 1.38, 14.3, 1.24], ["Si", 1.5, 17.44, -1.25], ["Si", 1.49, 17.42, 1.26], ["Si", 1.62, 11.18, 6.54], ["Si", 3.16, 19.1, -2.59], ["Si", 3.19, 12.79, 2.66], ["Si", 3.26, 12.85, 5.22], ["Si", 4.7, 14.31, -1.31], ["Si", 4.69, 14.31, 1.29], ["Si", 4.74, 17.52, -1.25], ["Si", -1.53, 8.04, -6.6], ["Si", 4.73, 11.13, 6.54], ["Si", -1.59, 1.52, 1.24], ["Si", 6.27, 12.79, 2.65], ["Si", -0.04, 3.22, -2.65], ["Si", -4.74, 14.33, 6.55], ["Si", -4.73, 14.34, 9.15], ["Si", -3.16, 15.9, 2.62], ["Si", -3.2, 15.95, 5.24], ["Si", -3.14, 12.77, 10.46], ["Si", -7.89, 11.15, -6.54], ["Si", -1.49, 14.44, 6.59], ["Si", -7.8, 4.88, 1.27], ["Si", 0.14, 16.05, 2.74], ["Si", -6.19, 6.51, -2.69], ["Si", -6.3, 3.21, 2.6], ["Si", -4.73, 11.15, -6.52], ["Si", -4.76, 4.8, -1.26], ["Si", -4.72, 4.77, 1.3], ["Si", -3.07, 6.27, -5.2], ["Si", -3.23, 6.44, -2.65], ["Si", -3.09, 19.17, 2.66], ["Si", -9.41, 9.61, -2.65], ["Si", -9.47, 6.39, 2.61], ["Si", -7.91, 14.35, -6.51], ["Si", -7.86, 7.93, -1.27], ["Si", -7.91, 7.97, 1.3], ["Si", -6.28, 9.53, -5.16], ["Si", -6.48, 9.72, -2.66], ["W", -3.17, 22.28, 0.02], ["W", -3.11, 3.19, 0.02], ["W", -0.03, 6.33, -7.85], ["W", 0.01, 3.15, 0.0], ["W", 1.55, 4.78, -3.92], ["W", -7.88, 4.79, 3.91], ["W", -3.17, 9.55, -7.85], ["W", -4.74, 4.78, 3.92], ["W", -3.14, 6.36, 0.03], ["W", -1.59, 7.97, -3.93], ["W", 1.54, 7.94, -3.92], ["W", -7.91, 14.33, -3.9], ["W", 3.11, 6.35, 0.02], ["W", -7.9, 7.98, 3.93], ["W", -6.36, 9.58, 0.01], ["W", -4.76, 11.16, -3.9], ["W", -3.2, 9.53, 0.02], ["W", -1.62, 11.11, -3.92], ["W", -1.59, 7.99, 3.94], ["W", -0.01, 9.55, 0.0], ["W", 1.56, 11.14, -3.95], ["W", 1.55, 7.94, 3.93], ["W", 3.12, 9.54, 0.0], ["W", -6.32, 15.92, 0.03], ["W", 4.73, 7.98, 3.93], ["W", -6.33, 12.73, 0.01], ["W", -4.76, 14.32, -3.92], ["W", -4.75, 17.51, -3.91], ["W", -4.76, 11.16, 3.93], ["W", -3.13, 12.75, 0.01], ["W", -1.59, 14.32, -3.92], ["W", -1.61, 17.5, -3.91], ["W", -1.6, 11.14, 3.94], ["W", 1.55, 14.31, -3.93], ["W", 0.0, 9.58, 7.85], ["W", 1.58, 11.14, 3.94], ["W", 3.11, 12.73, 0.0], ["W", 4.72, 14.3, -3.93], ["W", 4.72, 17.48, -3.9], ["W", 4.74, 11.14, 3.92], ["W", 6.29, 12.73, 0.01], ["W", -4.75, 14.32, 3.94], ["W", -3.14, 15.91, 0.01], ["W", -3.15, 12.76, 7.85], ["W", -1.55, 14.37, 3.95], ["W", -0.01, 12.75, 7.84], ["W", 1.57, 14.31, 3.95], ["W", 3.12, 15.9, 0.01], ["W", -3.16, 19.11, 0.01], ["W", -3.15, 15.93, 7.85], ["W", -1.6, 17.51, 3.93], ["W", 0.0, 19.11, 0.02]]}, "notes_on_the_results": {"doubts": ["In r²SCAN, PBEsol and LDA the cells have so few levels near the Fermi level that the extrapolation is doubtful.", "Above about 300 µΩ·cm, localisation and the functionals' too small gaps matter, so the true value may be far higher.", "The perfect crystal has few or slow carriers, which so few k-points sample poorly, so with few or weak defects the value may be off severalfold."]}, "run_times": ["relaxations with the learned potential PET-MAD, and not DFT, 4 runs (178 to 189 atoms): 39 to 101 s each on 4 vCPUs (AMD EPYC).", "PBEsol relaxation, in VASP, 4 runs (178 to 189 atoms): 219 to 1,545 s each on 32 vCPUs (AMD EPYC).", "r²SCAN single point with optical matrix elements, in VASP, 6 runs (178 to 189 atoms): 702 to 1,320 s each on 32 vCPUs (AMD EPYC, Intel Xeon).", "PBEsol single point with optical matrix elements, in VASP, 6 runs (178 to 189 atoms): 388 to 673 s each on 32 vCPUs (AMD EPYC, Intel Xeon).", "LDA single point with optical matrix elements, in VASP, 6 runs (178 to 189 atoms): 575 to 872 s each on 32 vCPUs (AMD EPYC)."]}